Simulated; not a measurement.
{"formula": "Pd6Pt5Sn", "space_group": "Cmmm", "property": "optical response and colour of a metal", "method": {"name": "r²SCAN", "program": "dft", "known_error": "In our tests on 21 metals, its reflectance near 633 nm missed the measured one by 4 percentage points in the median, but by 19 to 28 in copper, TiN and AuAl₂, and in an earlier test by 38 in VN."}, "notes": ["The spectrum is that of independent particles, without local fields or spin–orbit coupling. The free electrons' damping isn't calculated, but taken as 0.1 eV. The transitions between bands are smeared by 0.1 eV, and their lifetimes, which would smooth peaks and dips, are left out.", "A reflectance is a flat surface's at normal incidence, and the colour is that of its mirror reflection in daylight. They and ε are means over polarisations. The film is free-standing and has that mean ε, and the sunlight is AM1.5G. The sphere is far smaller than the wavelength, and a value for a range is a mean over photon energy.", "The lowest plasmon is taken as the first energy at which ε₁ rises through zero with an ε₂ under 2, or under 5 if that zero is sharp."], "values": {"unscreened_plasma_energy_of_free_electrons_eV": 5.01, "least_unscreened_plasma_energy_over_polarisations_eV": 4.42, "polarisation_of_plasmon_and_onset": "along a", "lowest_plasmon_eV": null, "interband_onset_eV": null, "reflectance_percent": {"450 nm": 63, "550 nm": 68, "633 nm": 71, "650 nm": 72}, "permittivity_at_633_nm": {"ε1": -16, "ε2": 20}, "interband_ε2": {"0.5 eV": 131, "0.75 eV": 71, "1 eV": 54, "1.25 eV": 39, "1.5 eV": 30, "2 eV": 20, "3 eV": 11, "5 eV": 4.9}, "plasmonic_quality_−ε1/ε2_at_633_nm": 0.77, "colour_CIELAB": {"L*": 86, "a*": 1, "b*": 4, "C*": 4}, "sunlight_absorbed_by_an_opaque_piece_percent": 26, "daylight_through_a_10_nm_film_percent": 22, "width_of_hyperbolic_range_eV": 0.0, "absorption_of_a_small_sphere_in_water_um2_per_um3": {"400 to 700 nm": 15, "700 to 1350 nm": 2.9}, "mean_interband_ε2_from_800_to_2500_nm": 58}, "structure": {"cell": {"a": 3.955, "b": 11.874, "c": 7.857}, "sites": [["Pd", "4k", 0, 0, 0.2511], ["Pd", "8n", 0, 0.3326, 0.2488], ["Pt", "2b", 0.5, 0, 0], ["Pt", "4i", 0, 0.1651, 0], ["Pt", "4j", 0, 0.1672, 0.5], ["Sn", "2c", 0.5, 0, 0.5]], "relaxed_in": "r²SCAN", "starting_structure": "a calculated one from the Alexandria database"}, "ground_state": {"method": "r²SCAN", "program": "dft", "energy_above_hull_meV_per_atom": 15, "magnetic_order": "none"}, "notes_on_the_results": {"notes": ["The free electrons' plasma energy is 5.01 eV (5.6 along a, 5.0 along b and 4.4 along c). The plasmon is given for light polarised along a, where the crystal conducts best. That polarisation's ε₁ first rises through zero at 7.45 eV, but with an ε₂ of 3.6 that is too damped to count as a plasmon. With such a loss a zero counts only if its width is under a fifth of its energy, and this one's width is more than that energy. That polarisation has no plasmon up to 24 eV.", "For light polarised along a, the ε₂ of the transitions between bands is already over 1 at 0.3 eV, the lowest energy that is looked at, so no onset is given.", "The absorption of a small sphere of it in water has no strong, clear peak between 0.5 and 5 eV, but rises to 97 μm² per μm³ by 5 eV. The sphere's plasmon needs ε₁ near −3.5 and a small ε₂.", "From 7.36 eV to 7.44 eV, ε₁ is negative for one polarisation and positive for another. But to count as hyperbolic it has to be larger in size than ε₂ in both, and no such range is 0.05 eV wide. Within that stretch it comes nearest at 7.39 eV, where ε is −0.06 + 3.6i along a, 0.00 + 3.7i along b and 0.05 + 3.4i along c."]}, "run_times": {"this_property": ["r²SCAN single point with independent-particle optics (12 atoms, 324 k-points, 220 bands, k·p interpolation between the k-points): 4.8 min on 4 vCPUs (AMD EPYC)."]}}